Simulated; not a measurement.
{"formula": "YCu6In6", "space_group": "Immm", "property": "electric field gradients and quadrupole couplings", "method": {"name": "r²SCAN", "program": "dft", "known_error": "In our tests on 74 crystals, 83 quadrupole couplings of various elements lay typically 10% from the measured ones, and within 25% four times in five, though small ones can be far off."}, "notes": ["The gradients are for atoms at rest. Vzz is the tensor's principal value of largest size. A coupling is the size of eQVzz/h, for the isotope's tabulated quadrupole moment Q (Stone, IAEA, INDC(NDS)-0833, 2021). A site's number counts its element's sites in the structure's order.", "Spin–orbit coupling is left out, which can move the gradients at and beside In. In our tests it moved some heavy elements' by next to nothing, and Bi's in Bi₂Se₃ by over half."], "caution": "Some of these results are doubtful; see the notes after them.", "structure": {"cell": {"a": 5.418, "b": 9.098, "c": 9.188}, "sites": [["Y", "2a", 0, 0, 0], ["Cu", "4h", 0, 0.2627, 0.5], ["Cu", "8k", 0.25, 0.25, 0.25], ["In", "4g", 0, 0.3378, 0], ["In", "4i", 0, 0, 0.342], ["In", "4j", 0.5, 0, 0.182]], "relaxed_in": "r²SCAN", "starting_structure": "a calculated one from the Materials Project"}, "values": {"sites": {"Y": {"Vzz_1e21_V_per_m2": -0.93, "asymmetry": 0.0}, "Cu1": {"Vzz_1e21_V_per_m2": 2.23, "asymmetry": 0.51, "Vzz_axis": "along b", "isotope": "63Cu", "quadrupole_coupling_size_MHz": 11.8, "highest_NQR_line_MHz": 6.17}, "Cu2": {"Vzz_1e21_V_per_m2": 2.25, "asymmetry": 0.45, "Vzz_axis": "at 79° to its shortest bond (to Cu)", "isotope": "63Cu", "quadrupole_coupling_size_MHz": 12.0, "highest_NQR_line_MHz": 6.19}, "In1": {"Vzz_1e21_V_per_m2": -5.7, "asymmetry": 0.85, "isotope": "115In", "quadrupole_coupling_size_MHz": 106, "highest_NQR_line_MHz": 16.6}, "In2": {"Vzz_1e21_V_per_m2": 11.6, "asymmetry": 0.37, "isotope": "115In", "quadrupole_coupling_size_MHz": 217, "highest_NQR_line_MHz": 35.8}, "In3": {"Vzz_1e21_V_per_m2": 12.1, "asymmetry": 0.48, "isotope": "115In", "quadrupole_coupling_size_MHz": 226, "highest_NQR_line_MHz": 36.9}}}, "ground_state": {"method": "r²SCAN", "program": "dft", "energy_above_hull_meV_per_atom": 0, "magnetic_order": "none"}, "notes_on_the_results": {"notes": ["By Löwdin's projections, Cu1's d orbitals hold 9.76 electrons, and dxy + dx²−y² − (dxz + dyz)/2 − dz² is +0.02, with z along the axis of Vzz; Cu2's d orbitals hold 9.76 electrons, and dxy + dx²−y² − (dxz + dyz)/2 − dz² is +0.02, with z along the axis of Vzz. These counts move charge from anions to cations, so they compare only between sites with like neighbours, and to about 0.03 electron. A positive imbalance makes Vzz more positive, but uneven p orbitals, which aren't counted, often outweigh it.", "At Y, In1, In2 and In3, a coarser mesh of k-points may change the gradient by up to a quarter, or by 0.04 × 10²¹ V/m² where it is small.", "Where the asymmetry is near 1, Vzz's sign and axis say little."]}, "run_times": {"this_property": ["r²SCAN single point with electric field gradients, 2 runs (13 atoms): 11 s (384 k-points) and 28 s (864 k-points) on 16 vCPUs (AMD EPYC).", "r²SCAN single point (13 atoms, 384 k-points): 16 s on 16 vCPUs (AMD EPYC).", "Together these used 15 vCPU-minutes."]}}